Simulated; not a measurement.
{"formula": "Sr3Cu3(PO4)4", "space_group": "P2_1/c", "property": "effective masses", "method": {"name": "r²SCAN without spin–orbit coupling or phonons, as the bare bands' conductivity masses, averaged over each edge's carriers at 300 K", "program": "The DFT code and BoltzTraP2 26.3.1", "known_error": "We have no test on magnets or on bands as narrow as its electrons' and holes', whose masses depend strongly on the functional, and whose real carriers often hop as small polarons."}, "notes": ["A carrier's mass is the harmonic mean over directions.", "The distance to the next band is the least at one k-point, among the states within 0.1 eV of the edge.", "A density-of-states mass is that of one band with both spins which would hold as many carriers.", "The moments are held in their order, which a real crystal may have lost at 300 K. Another order, even of nearly the same energy, can halve or double a heavy mass.", "Values are capped at 50 mₑ. A heavier mass is only rough, and the interpolation's noise can make it far too light.", "Coordinates of k are in the reciprocal axes of the conventional cell.", "The remaining notes are on the crystal's structure and ground state.", "r²SCAN can choose the wrong magnetic order, or give one to a crystal that really has none."], "caution": "Some of these results are doubtful; see the notes after them.", "structure": {"cell": {"a": 9.23, "b": 4.936, "c": 17.338, "beta": 119.78}, "sites": [["Sr", "2a", 0, 0, 0], ["Sr", "4e", 0.3067, 0.034, 0.2638], ["Cu", "2d", 0.5, 0, 0.5], ["Cu", "4e", 0.2061, 0.5349, 0.3789], ["P", "4e", 0.0333, 0.5234, 0.1637], ["P", "4e", 0.4387, 0.5115, 0.5871], ["O", "4e", 0.0213, 0.6698, 0.6439], ["O", "4e", 0.0935, 0.1322, 0.6094], ["O", "4e", 0.1364, 0.5752, 0.85], ["O", "4e", 0.1749, 0.0165, 0.7625], ["O", "4e", 0.2697, 0.5674, 0.5036], ["O", "4e", 0.4256, 0.1904, 0.9191], ["O", "4e", 0.4358, 0.5888, 0.6709], ["O", "4e", 0.4928, 0.212, 0.5922]], "relaxed_in": "r²SCAN", "starting_structure": "a calculated one from the Materials Project"}, "values": {"electron_mass_mₑ": 22, "electron_masses_by_direction_mₑ": {"along b": 8.9, "normal to the ab plane": "over 50", "along a": "over 50"}, "electron_density_of_states_mass_mₑ": 14, "effective_density_of_conduction_states_at_300_K_per_cm3": 1.3e+21, "conduction_bottom_at": "zone-boundary point k = (0.5, 0, 0)", "distance_to_the_next_conduction_band_of_its_spin_eV": 0.0, "distance_to_the_conduction_bottom_of_the_other_spin_eV": 0.0, "hole_mass_mₑ": 4.9, "hole_masses_by_direction_mₑ": {"along b": 1.7, "along a": 39, "normal to the ab plane": "over 50"}, "hole_density_of_states_mass_mₑ": 6.1, "effective_density_of_valence_states_at_300_K_per_cm3": 3.7e+20, "valence_top_at": "zone-boundary point k = (0, 0.5, 0.5)", "distance_to_the_next_valence_band_of_its_spin_eV": 0.0, "distance_to_the_valence_top_of_the_other_spin_eV": 0.38}, "ground_state": {"method": "r²SCAN", "program": "dft", "energy_above_hull_meV_per_atom": 6, "magnetic_order": "ferrimagnetic", "kind_of_order_is_decided_in_this_method": false}, "notes_on_the_results": {"notes": ["Electrons, whose edge lies at the zone-boundary point k = (0.5, 0, 0): 8.86 mₑ along b, 69 normal to the ab plane and 160 along a, with a harmonic mean of 22.5. Their density-of-states mass, that of one band with both spins which would hold as many carriers as all their valleys do, is 13.7 mₑ. At the edge's own wavevector, the next band of its spin lies 0.02 eV higher. Among the states within 0.1 eV of the edge, that vertical distance falls to zero. The other spin's edge lies at about the same level.", "Holes, whose edge lies at the zone-boundary point k = (0, 0.5, 0.5): 1.73 mₑ along b, 38.9 along a and 790 normal to the ab plane, with a harmonic mean of 4.95. Their density-of-states mass, that of one band with both spins which would hold as many carriers as all their valleys do, is 6.06 mₑ. Two bands of one spin meet at the edge. The other spin's edge lies about 0.38 eV lower.", "HSE06 puts the conduction bottom at zone-boundary point k = (0.5, 0.5, −0.5), so the electrons' masses may differ from these.", "The gap of these bands, 1.35 eV, is well under HSE06's, 3.80, but HSE06 can overstate the gaps of such compounds, so either may be the nearer.", "The remaining notes are on the crystal's structure and ground state.", "The magnetic order is undecided, since the lowest states are too close to rank with confidence.", "Without a U, the gap in r²SCAN of a compound with moments on an open d shell can be several times too narrow."]}, "run_times": {"this_property": ["r²SCAN single point with band energies, 8 runs (52 atoms, 64 k-points, spin-polarised): from 46 s (bands at 1 k-point) to 5.0 min (bands at 176 k-points) on 16 vCPUs (AMD EPYC), summing to 26 min.", "BoltzTraP2, band interpolation and Boltzmann transport (52 atoms, 16 bands, 307 irreducible k-points): 6 s on 4 vCPUs (Intel Xeon).", "Together these used 7.1 vCPU-hours."]}}